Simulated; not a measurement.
{"formula": "MgHfZnSn", "space_group": "Pmmm", "property": "plasma frequency and Fermi velocity", "method": {"name": "r²SCAN", "program": "The DFT code and BoltzTraP2 26.3.1", "known_error": "In our tests on 28 metals, its plasma frequencies missed the measured ones by 13% in the median and were mostly too high, most of all in the magnets Fe and FeSn, at 1.7 and 2.6 times the measured."}, "notes": ["BoltzTraP2 interpolated the bands from 1088 irreducible k-points. The sums over the Fermi surface are at 300 K, without spin–orbit coupling. The plasma frequency is Drude's, unscreened. All electrons are taken to have one mean free path λ, which isn't calculated. Correlations that make electrons heavier are left out."], "structure": {"cell": {"a": 4.153, "b": 4.274, "c": 4.33}, "sites": [["Mg", "1a", 0, 0, 0], ["Hf", "1g", 0, 0.5, 0.5], ["Zn", "1f", 0.5, 0.5, 0], ["Sn", "1d", 0.5, 0, 0.5]], "relaxed_in": "r²SCAN", "starting_structure": "a calculated one from the Alexandria database"}, "values": {"plasma_frequency_eV": 5.42, "rms_fermi_velocity_1e5_m_per_s": 7.89, "resistivity_times_mean_free_path_1e-16_ohm_m2": 14.2, "lowest_plasma_frequency_eV": 5.02, "highest_plasma_frequency_eV": 5.71, "resistivity_times_mean_free_path_along_best_axis_1e-16_ohm_m2": 13.2, "resistivity_times_mean_free_path_along_worst_axis_1e-16_ohm_m2": 16.5}, "ground_state": {"method": "r²SCAN", "program": "dft", "energy_above_hull_meV_per_atom": 113, "magnetic_order": "none"}, "notes_on_the_results": {"notes": ["The plasma frequency is 5.71 eV along a, 5.50 along b and 5.02 along c, with a root mean square of 5.42. On their own k-mesh, these sums have 0.35 states per eV and atom at the Fermi level.", "The resistivity times λ is 13.2 × 10⁻¹⁶ Ω m² along a, 13.4 along b and 16.5 along c, with a harmonic mean of 14.2."]}, "run_times": {"this_property": ["r²SCAN single point with band energies, 4 runs (4 atoms, 588 k-points): from 8 s (bands at 175 k-points) to 13 s (bands at 320 k-points) on 4 vCPUs, summing to 42 s.", "r²SCAN single point with band energies (4 atoms, 588 k-points, bands at 1,088 k-points): 9 s on 16 vCPUs (AMD EPYC).", "BoltzTraP2, band interpolation and Boltzmann transport, 3 runs (4 atoms, 3 bands): from 8 s (175 irreducible k-points) to 10 s (1,088 irreducible k-points) on 4 vCPUs (AMD EPYC), summing to 27 s.", "Together these used 7.0 vCPU-minutes."]}}